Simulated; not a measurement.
{"title": "A matched pair for the selective deposition of HfO₂: Hf(MeCp)₂Me₂, with no inhibitor, on Cu(111) and on HfO₂", "precursor": "Hf(MeCp)₂Me₂ [dimethylbis(methylcyclopentadienyl)hafnium]", "series": ["Selective deposition: each precursor, with no inhibitor, on two surfaces. The first is bare Cu(111), and the second is amorphous HfO₂ with 6.7 OH per nm²", "Selective deposition: Hf(MeCp)₂Me₂ [dimethylbis(methylcyclopentadienyl)hafnium], with no inhibitor, on two surfaces. The first is bare Cu(111), and the second is each member in turn"], "method": "Plane-wave PAW DFT, on periodic slabs. Learned potentials quenched any glass and proposed the poses and paths, and r²SCAN+rVV10 refined the lowest, so it gives the structures, bond lengths and charges. The other functionals' energies are single points on those structures, with hybrids only where the slab has a gap. A lower pose or path may exist, and only a few sorts of first reaction were searched.", "known_errors": "Such calculations failed our test of whether they predict a measured selectivity. A kinetic rule, which we fixed beforehand, turned their energies into a call of growth on one surface, on the other, or with no selectivity. It was right for 22 of 50 published cases (44%), where always saying “no selectivity” is right for 25. Of the 25 selective cases it got 6 and had 3 backwards, and it called 9 of the other 25 selective. Where all the functionals agreed it was right for 19 of 38. On 24 further cases it got 11, as does that same guess. This tests the slabs, the energies and that rule together, and says nothing of any one energy's accuracy. The simpler comparisons of rates that are given here weren't tested themselves, and neither they nor the methods' agreement should be read as a forecast of whether or where a film grows. Each surface is one small, ideal patch, which is taken to stay as it is. A rate is that of the most reactive site that was found, however scarce, so a face with few such sites can seem as reactive as one with many. Steps, grain boundaries, dirt, later reactions, the precursor's decomposition in the gas and the growth of nuclei are left out, so a ratio of first steps' rates isn't a film's selectivity. This method's transition states missed our check against measurements: r²SCAN+rVV10 put 18 of 19, mostly of small molecules on silicon and metals, lower against the gas than experiments do, and was off by 0.38 eV on average (76% of their mean size, or 3.7 decades in a rate at 250 °C), and rev-vdW-DF2 by 0.30 eV (59%). A second check judged r²SCAN+rVV10's mean errors by pass marks that we fixed beforehand. Its measurements are mostly of small molecules, and its desorptions mostly of weakly bound ones, near 200 K. The 55 free-energy barriers to desorption from metals were 22% off, mostly too high, which passes, but is no better than guessing one value for all (rev-vdW-DF2 was 30% off, mostly too low, and misses). Without Au and Ag r²SCAN+rVV10's error is 32%, which would miss. The 31 on bare oxides and graphite were 18% off, which passes (rev-vdW-DF2 was 29% off, and misses). The 20 prefactors of desorption were 1.5 decades off, mostly too high, which only just passes, but is no better than guessing one value for all. The 16 free-energy barriers to a first reaction on metals were 26% off, mostly too low, which misses (rev-vdW-DF2 was 26% off, mostly too low, and misses). The 14 free-energy barriers to a layer's decomposition on metals were 51% off, mostly too high, which misses, and is no better than guessing one value for all (rev-vdW-DF2 was 50% off, and misses). The worst was four times too high, in a perfect layer that left its fragments no free site, and 3 more layers gave no value. The 10 chances that a precursor reacts at a collision were 4.2 decades off, too high in 8, which misses, and is no better than guessing one value for all (rev-vdW-DF2 was 4.0 decades off, too high in 8, and misses). About half of those references are our estimates from the dose that saturates a face, whereas the calculation is for its best site. The 12 chances that H₂ or CH₄ reacts at a collision with a metal were 1.6 decades off, too high in 12, which passes (rev-vdW-DF2 was 1.0 decades off, too high in 10, and passes). The 43 full layers' densities were 27% off, which misses. On metals the outcome was right for 42 of 43 molecules that react on heating, and 18 of 27 that leave whole, which misses. Another 5 of its slowest cases hadn't ended. No rate was checked for a precursor of Mo, Ru or Hf, on a native oxide, or for any precursor on a layer.", "definitions": "Energies are electronic ones, in eV, with no zero-point term. A binding energy, a top and a reaction energy count from the surface and the molecule apart, and are negative where they lie lower. A reaction's top is its highest saddle, or what stands in for one, and its products may lie higher still. Its barrier is that top above the whole molecule's bound state, as it's given. No barrier was searched between that state and the gas or a path's start, so the desorption barrier is taken as the binding's size. A reaction's values are those of the site where its path was followed, and its product may lie lower at another. A table of the fastest reaction's rates takes each method's own fastest at each temperature. A star marks what is bound to the surface, and ·H a molecule or ligand that has taken up a hydrogen.", "rates": {"about": "Rates are by transition-state theory, from each named method's energies on r²SCAN+rVV10's structures, with a value for each temperature. The spread is the range of the methods' logarithms. rev-vdW-DF2 and optB88-vdW are close kin, so their agreement shows little. Gases are ideal, with their translation, rigid rotation, symmetry number and spin. Calculated vibrations are r²SCAN+rVV10's harmonic ones, of the whole molecule and of the surface's light atoms that it engages. A small imaginary one counts as real, and any under 50 cm⁻¹ is raised to that. Estimated vibrations come from a rule of ours, which turns a gas's rigid motions into soft vibrations and is fitted to calculated ones, so their prefactors are only typical ones. On 919 calculated states, most of them outside that fit, it misses the free energy's thermal part by 12% on average (about 13-fold in a rate at 280 °C), and by far more with bulky ligands, so it's shifted to match a like calculated state where there is one. Every site is taken to cover 0.2 nm², to match the calculated one, to ignore its neighbours and to trap each molecule that strikes it while it's empty. Desorption follows from that by detailed balance. “At once” marks a constant over kT/h, about 10¹³ s⁻¹, where this theory fails and no spread is given. A reaction's rate is how fast an unreacted site is converted for good, if that were its only reaction. A product can fall back until its by-product leaves, or until a further step uses it up, which is assumed to take a second. Only the time that a site spends unreacted is counted, so a rate can exceed that step's. An H atom that splits off an arriving molecule on a metal is assumed not to return. The rate includes the wait for a molecule, so it can't exceed the collisions, and methods that all reach that limit may still differ on the barrier. Tunnelling, other conformers and a weakly bound molecule's free gliding are left out, so the spread isn't the whole error. These are single steps on an ideal face, and not rates of growth.", "celsius": [150, 250, 350], "pressures_Pa": {"precursor": 10}}, "surfaces": {"Cu(111)": {"is": "bare Cu(111)", "work_function_eV": {"r²SCAN+rVV10": 4.94}}, "HfO₂": {"is": "amorphous HfO₂ with 6.7 OH per nm²", "note": "This is one patch of 1.2 nm² of one glass, whose sites differ from each other and from other patches'.", "slab's_band_edges_from_the_vacuum_eV": {"r²SCAN+rVV10": {"highest_filled": -5.69, "lowest_empty": -1.4}, "HSE06-D3(BJ)": {"highest_filled": -6.39, "lowest_empty": -1.07}}}}, "precursor_on_the_clean_surfaces": {"Cu(111)": {"cell": "1.48 nm², 108 atoms before the gas, 3×3 k-points and 510 eV", "whole_molecule": {"held_by": "no bond or hydrogen bond, going by distances", "shortest_distances_Å": {"its H to the face's Cu": 2.05}, "bader_charge_of_the_bound_molecule_e": 0.04, "binding_energy_eV": {"r²SCAN+rVV10": -1.14, "rev-vdW-DF2": -0.84, "optB88-vdW": -1.02, "spread": "0.30 eV (26%)"}, "vibrations": "calculated", "desorption": {"log10_prefactor_per_second_at_250_C": 17.0, "log10_rate_constant_per_second": {"r²SCAN+rVV10": [4.0, 6.5, 8.2], "rev-vdW-DF2": [7.6, 9.4, 10.6], "optB88-vdW": [5.4, 7.7, 9.1], "spread": [3.6, 2.9, 2.4]}}}, "fastest_reaction_by_r²SCAN+rVV10_at_250_C": {"equation": "Hf(MeCp)₂Me₂ → C₁₄H₁₉Hf* + H*, by C–H scission", "doubts": ["Some of these results are doubtful; see the notes after them."], "sort": "scission of one of its C–H bonds", "lengths_at_its_top_Å": {"C–H, parting": 1.65}, "bader_charge_of_the_gas's_atoms_at_its_end_e": -0.73, "barrier_eV": {"r²SCAN+rVV10": 1.26, "rev-vdW-DF2": 1.38, "optB88-vdW": 1.51, "spread": "0.25 eV (20%)"}, "reaction_energy_eV": {"r²SCAN+rVV10": -0.95, "rev-vdW-DF2": -0.36, "optB88-vdW": -0.43, "spread": "0.59 eV (62%)"}, "vibrations": "calculated", "log10_prefactor_per_second_at_250_C": 12.7, "notes_on_the_results": {"doubts": ["By r²SCAN+rVV10 at 250 °C its H could return within a second, so its rate holds only if that H is carried off.", "Its reaction energy is that of a lower form of the product, to which no way was calculated."]}}, "log10_rate_of_the_fastest_reaction_per_site_per_second": {"r²SCAN+rVV10": [-0.9, -0.5, -0.5], "rev-vdW-DF2": [-5.5, -4.6, -3.9], "optB88-vdW": [-5.0, -4.1, -3.5], "spread": [4.6, 4.1, 3.4]}, "other_reactions": [{"equation": "Hf(MeCp)₂Me₂ → Hf(MeCp)₂Me* + Me*", "r²SCAN+rVV10": {"reaction_energy_eV": -1.13}, "notes_on_the_results": {"doubts": ["At 250 °C its product mostly falls back."]}}, {"equation": "Hf(MeCp)₂Me₂ → Hf(MeCp)Me₂* + MeCp*", "doubts": ["Some of these results are doubtful; see the notes after them."], "r²SCAN+rVV10": {"reaction_energy_eV": -1.25}, "notes_on_the_results": {"doubts": ["Its saddle is very loose, or another motion's.", "Its reaction energy is that of a lower form of the product, to which no way was calculated."]}}]}, "HfO₂": {"cell": "1.19 nm², 105 atoms before the gas, 1×1 k-points and 540 eV", "doubts": ["Some of these results are doubtful; see the notes after them."], "whole_molecule": {"held_by": "no bond or hydrogen bond, going by distances", "shortest_distances_Å": {"its C to the face's Hf": 3.02}, "bader_charge_of_the_bound_molecule_e": 0.02, "binding_energy_eV": {"r²SCAN+rVV10": -1.41, "rev-vdW-DF2": -1.16, "optB88-vdW": -1.53, "HSE06-D3(BJ)": -1.71, "ωB97M-V": -1.56, "spread": "0.55 eV (39%)"}, "vibrations": "calculated", "desorption": {"log10_prefactor_per_second_at_250_C": 18.1, "log10_rate_constant_per_second": {"r²SCAN+rVV10": [2.6, 5.5, 7.5], "rev-vdW-DF2": [5.6, 8.0, 9.6], "optB88-vdW": [1.1, 4.4, 6.6], "HSE06-D3(BJ)": [-1.0, 2.7, 5.1], "ωB97M-V": [0.9, 4.2, 6.4], "spread": [6.6, 5.3, 4.5]}}}, "fastest_reaction_by_r²SCAN+rVV10_at_250_C": {"equation": "O–H* + Hf(MeCp)₂Me₂ → O–Hf(MeCp)₂Me* + CH₄", "doubts": ["Its top is the highest structure on the lowest way through all that DFT's search calculated, and may be no true saddle.", "Some of these results are doubtful; see the notes after them."], "sort": "exchange of its Me with the face's O–H", "lengths_at_its_top_Å": {"O–H, parting": 1.13, "Hf–C, parting": 2.61, "H–C, forming": 1.47, "Hf–O, forming": 2.18}, "barrier_eV": {"r²SCAN+rVV10": 0.9, "rev-vdW-DF2": 0.87, "optB88-vdW": 0.94, "HSE06-D3(BJ)": 1.08, "ωB97M-V": 1.12, "spread": "0.25 eV (28%)"}, "reaction_energy_with_the_by_product_in_the_gas_eV": {"r²SCAN+rVV10": -2.42, "rev-vdW-DF2": -2.28, "optB88-vdW": -2.51, "HSE06-D3(BJ)": -2.51, "ωB97M-V": -2.4, "spread": "0.23 eV (10%)"}, "the_same_with_the_product_settled_to_a_lower_form_which_the_rates_do_not_use_eV": {"r²SCAN+rVV10": -2.57, "rev-vdW-DF2": -2.41, "optB88-vdW": -2.68, "HSE06-D3(BJ)": -2.67, "ωB97M-V": -2.57, "spread": "0.27 eV (11%)"}, "desorption_barrier_of_the_by_product_eV": {"r²SCAN+rVV10": 0.27, "rev-vdW-DF2": 0.23, "optB88-vdW": 0.33, "HSE06-D3(BJ)": 0.31, "ωB97M-V": 0.3, "spread": "0.10 eV (37%)"}, "vibrations": "calculated", "log10_prefactor_per_second_at_250_C": 11.0, "notes_on_the_results": {"doubts": ["An approximate top stands in for its transition state, so its rate is rough."]}}, "log10_rate_of_the_fastest_reaction_per_site_per_second": {"r²SCAN+rVV10": [1.1, 1.5, 0.8], "rev-vdW-DF2": [-0.1, -0.7, -1.1], "optB88-vdW": [0.5, 2.1, 1.4], "HSE06-D3(BJ)": [-1.1, 1.2, 1.6], "ωB97M-V": [-1.6, 0.5, 0.1], "spread": [2.7, 2.8, 2.7]}, "other_reactions": [{"equation": "O–H* + Hf(MeCp)₂Me₂ → O–Hf(MeCp)Me₂* + MeCpH", "doubts": ["Some of these results are doubtful; see the notes after them."], "r²SCAN+rVV10": {"reaction_energy_with_the_by_product_in_the_gas_eV": -0.4}, "notes_on_the_results": {"doubts": ["On its path the molecule comes near its periodic image, so the values include that contact.", "A path with a saddle 0.18 eV lower was passed over, for its poorer product or its other stages."]}}, {"equation": "Hf(MeCp)₂Me₂ → Hf(MeCp)₂Me* + Me*", "doubts": ["Some of these results are doubtful; see the notes after them."], "r²SCAN+rVV10": {"reaction_energy_eV": -1.11}, "notes_on_the_results": {"doubts": ["At 250 °C its product mostly falls back.", "A path with a saddle 0.24 eV lower was passed over, for its poorer product or its other stages.", "Its reaction energy is that of a lower form of the product, to which no way was calculated."]}}], "notes_on_the_results": {"doubts": ["The bound molecule comes within 2.6 Å of its periodic image, so its energy includes that contact."]}}}, "comparison": {"about": "These are calculated steps on ideal slabs, and no forecast of whether or where a film grows, even where the methods agree. A rule that we built on such steps called 22 of 50 published cases of selective deposition rightly (44%), where always saying “no selectivity” gets 25. What follows comes from the same states as the rates above. The precursor's uptake is how often an empty site gains it for at least a second. Where the bound molecule stays that long, every collision is assumed to count, less any that a calculated saddle before that state turns back. Otherwise it's the collisions times the chance of its likeliest reaction that leaves its central atom there. It has a range where a product can fall back or carry that atom off, or where the whole molecule, if it ignored its neighbours, would fill most sites but leaves within a second, as the further step that uses that state up takes a second or no time. Where r²SCAN+rVV10 has a by-product leave within that second, its calculated exit is the further step, and gives no range.", "log10_of_the_precursor's_uptake_on_Cu(111)_over_that_on_HfO₂": {"r²SCAN+rVV10": ["-4.6 to 1.5", "-2.0 to 0.4", "-1.3 to 0.5"], "rev-vdW-DF2": ["-5.4 to -2.3", "-3.9 to -1.7", "-2.8 to -1.3"], "optB88-vdW": ["-8.4 to -4.9", "-6.3 to -3.9", "-4.9 to -3.1"], "spread": [6.4, 4.3, 3.6]}, "at_250_C": "By r²SCAN+rVV10, on Cu(111) the precursor is taken up by reacting (Hf(MeCp)₂Me₂ → C₁₄H₁₉Hf* + H*, by C–H scission), at about 10^0 s⁻¹, or at about 10^2 s⁻¹ if the product of another path (Hf(MeCp)₂Me₂ → Hf(MeCp)₂Me* + Me*), which can fall back, is used up at once. On Cu(111) that holds only if the H that it loses doesn't return. On HfO₂ the precursor is taken up by reacting (O–H* + Hf(MeCp)₂Me₂ → O–Hf(MeCp)₂Me* + CH₄), at very roughly 10^2 s⁻¹. On HfO₂ the top is approximate, so the rate is rough. On HfO₂ part of that reaction's way has no calculated top, so the rate may be too high. Its calculated uptake is left undecided between the two by r²SCAN+rVV10, but at least tenfold faster on HfO₂ by rev-vdW-DF2 and optB88-vdW."}, "run_times": {"about": "Measured hours of all the calculations that this pair draws on, most of which other records share. A card is a GPU.", "programs": ["dft", "dft", "PET-MAD-S 1.6.0", "simple-dftd3 1.7"], "r²SCAN+rVV10": {"core_hours": 2273.11, "card_hours": 0.17}, "rev-vdW-DF2": {"core_hours": 127.41}, "optB88-vdW": {"core_hours": 117.46}, "HSE06-D3(BJ)": {"core_hours": 0.15, "card_hours": 0.1}, "ωB97M-V": {"core_hours": 0.48, "card_hours": 0.24}, "searches, and other runs": {"core_hours": 345.29, "card_hours": 0.15}}}